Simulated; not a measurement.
{"formula": "SrMnAuP", "space_group": "P4/nmm", "property": "magnetic moments under pressure", "method": {"name": "r²SCAN, from cells of slightly less and more volume with the shape and atoms relaxed, at 0 K", "program": "dft", "known_error": "In our tests of r²SCAN on three strongly magnetic metals, the net moment's fall with pressure was within 12% of the measured one in two of them, but three times too small in YFe₂, and in 29 crystals whose d ln m/d ln V was 1 or more, another meta-GGA found no magnetic order in half, and typically differed by a factor of two in the rest."}, "notes": ["The values leave out spin–orbit coupling.", "The remaining notes are on the crystal's structure and ground state.", "r²SCAN can give a metal moments that are too large, or that the real one lacks, and can choose the wrong order."], "values": {"log_moment_slope_with_log_volume": 0.53, "hydrostatic_bulk_modulus_GPa": 57.4}, "structure": {"origin_choice": 2, "cell": {"a": 3.957, "c": 11.072}, "sites": [["Sr", "2c", 0.25, 0.25, 0.2699], ["Mn", "2a", 0.75, 0.25, 0], ["Au", "2b", 0.75, 0.25, 0.5], ["P", "2c", 0.25, 0.25, 0.8721]], "relaxed_in": "r²SCAN", "starting_structure": "a calculated one from the Alexandria database"}, "ground_state": {"method": "r²SCAN", "program": "dft", "energy_above_hull_meV_per_atom": 61, "magnetic_order": "antiferromagnetic"}, "notes_on_the_results": {"notes": ["With 2% less and more volume (steps of 0.02 in ln V), and the shape and atoms relaxed, in the same magnetic order, the pressure changes by +1.20 and −1.10 GPa, which is a bulk modulus of 57.4 GPa. Each 1% of volume changes a by 0.28% and c by 0.45%.", "The integral of the spin density's size, which is 1.03 μB per atom, changes by −1.08% when squeezed and by +1.03% when stretched, so d ln m/d ln V is 0.53."]}, "run_times": {"this_property": ["r²SCAN relaxation in a fixed cell, 7 runs (16 atoms, 324 k-points, spin-polarised): from 25 s (1 step) to 2.0 min (3 steps) on 16 vCPUs, summing to 6.4 min."]}}